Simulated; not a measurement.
{"series": "HfO2 with n La on cation sites and n P on cation sites, in a cell of 32 formula units, stress-free", "what_changes": "the number n", "about": "These values are gathered from the members' own records, and the series may have further members that aren't given here. A pair of members is compared in the methods that have both. The methods disagree on it if two put it in opposite orders, each by more than any stated margin, and it's otherwise too close to tell if one is within that margin. Signs are counted likewise. A percentage is null where the mean size is within the margin. Agreement between methods doesn't show that they're right.", "quantities": [{"quantity": "the monoclinic (P2₁/c) phase's energy over the polar phase's, in meV per formula unit", "methods_and_checks": ["DFT, from structures that the learned potential PET-MAD proposed. Each semilocal functional has its own relaxations, and any other method is a single point on those of r²SCAN+rVV10. The nearest checks against measurements follow, for r²SCAN+rVV10. The tetragonal phase's energy over the monoclinic's at 0 K, against the heats of that change in hot HfO2 and ZrO2: 28% too high on 2 values (mark 30%); the change is 98% off. This missed our marks. Whether the dopants with which one lab found a high remanent polarisation (Y, La, Sr, Ba, Nd, Sm and Er) favour polar over monoclinic HfO2, at 6.25%, more than those with a low one (Al, Ga, In, Mg, Co and Ni): 42 of 42 pairs go the right way. This met our marks. The order within either group wasn't tested. Which way HfO2's phases move with more Y, Sr, Ba, Mg or Ce, against experiment: 5 of 6 go the right way. This met our marks. The wrong one is Mg's."], "members": [{"member": "n = 0 (Hf32O64)", "r²SCAN+rVV10": -44.2, "r²SCAN": -61.7, "PBEsol": -60.8, "LDA": -49.6, "HSE06": -69.3, "RPA@r²SCAN": -45.1}, {"member": "n = 1 (Hf30LaPO64)", "r²SCAN+rVV10": -27.5, "r²SCAN": -47.6, "PBEsol": -45.3, "LDA": -30.4, "HSE06": -60.4}, {"member": "n = 2 (Hf28La2P2O64)", "note": "The polar phase isn't kept in PBEsol. Its own record lists a doubt. The cell that is listed as the polar phase is strongly distorted, and lies 25% of the way to the tetragonal phase.", "r²SCAN": -47.0, "LDA": -37.4, "HSE06": -56.5}, {"member": "n = 3 (Hf26La3P3O64)", "note": "No value, as the polar phase relaxed to a structure nearer to the tetragonal phase."}]}, {"quantity": "the tetragonal (P4₂/nmc) phase's energy over the polar phase's, in meV per formula unit", "methods_and_checks": ["DFT, from structures that the learned potential PET-MAD proposed. Each semilocal functional has its own relaxations, and any other method is a single point on those of r²SCAN+rVV10. The nearest checks against measurements follow, for r²SCAN+rVV10. The tetragonal phase's energy over the monoclinic's at 0 K, against the heats of that change in hot HfO2 and ZrO2: 28% too high on 2 values (mark 30%); the change is 98% off. This missed our marks. Whether the dopants with which one lab found a high remanent polarisation (Y, La, Sr, Ba, Nd, Sm and Er) favour polar over monoclinic HfO2, at 6.25%, more than those with a low one (Al, Ga, In, Mg, Co and Ni): 42 of 42 pairs go the right way. This met our marks. The order within either group wasn't tested. Which way HfO2's phases move with more Y, Sr, Ba, Mg or Ce, against experiment: 5 of 6 go the right way. This met our marks. The wrong one is Mg's."], "members": [{"member": "n = 0 (Hf32O64)", "r²SCAN+rVV10": 81.3, "r²SCAN": 82.7, "PBEsol": 75.3, "LDA": 68.3, "HSE06": 77.2, "RPA@r²SCAN": 74.4}, {"member": "n = 1 (Hf30LaPO64)", "note": "Its own record lists a doubt. The cell that is listed as tetragonal is so only on average. It has distorted with the cell's own period, and only 63% of the Hf and Zr that could have eight bonds keep them. An undistorted tetragonal phase would lie higher.", "r²SCAN+rVV10": -12.7, "r²SCAN": -10.8, "PBEsol": -13.3, "LDA": -20.4, "HSE06": -15.0}, {"member": "n = 2 (Hf28La2P2O64)", "note": "The polar phase isn't kept in PBEsol. Its own record lists a doubt. The cell that is listed as the polar phase is strongly distorted, and lies 25% of the way to the tetragonal phase. The cell that is listed as tetragonal is so only on average. It has distorted with the cell's own period, and only 54% of the Hf and Zr that could have eight bonds keep them. An undistorted tetragonal phase would lie higher.", "r²SCAN": -79.2, "LDA": -91.8, "HSE06": -80.4}, {"member": "n = 3 (Hf26La3P3O64)", "note": "No value, as the polar phase relaxed to a structure nearer to the tetragonal phase."}]}, {"quantity": "the polar phase's gap, in eV", "methods_and_checks": ["DFT, from structures that the learned potential PET-MAD proposed. Each semilocal functional has its own relaxations, and any other method is a single point on those of r²SCAN+rVV10. The gap counts a defect's level. The nearest checks against measurements follow. The HSE06 gap, against a film of Hf0.5Zr0.5O2: 6% too high on 1 value (mark 10%). This met our marks."], "members": [{"member": "n = 0 (Hf32O64)", "r²SCAN+rVV10": 4.98, "r²SCAN": 4.98, "PBEsol": 4.38, "LDA": 4.37, "HSE06": 6.14, "G₀W₀@r²SCAN": 6.47}, {"member": "n = 1 (Hf30LaPO64)", "r²SCAN+rVV10": 4.66, "r²SCAN": 4.69, "PBEsol": 4.09, "LDA": 4.04, "HSE06": 5.82}, {"member": "n = 2 (Hf28La2P2O64)", "note": "The polar phase isn't kept in PBEsol. Its own record lists a doubt. The cell that is listed as the polar phase is strongly distorted, and lies 25% of the way to the tetragonal phase.", "r²SCAN+rVV10": 4.7, "r²SCAN": 4.76, "LDA": 4.11, "HSE06": 5.86}, {"member": "n = 3 (Hf26La3P3O64)", "note": "No value, as the polar phase relaxed to a structure nearer to the tetragonal phase."}], "agreement": {"margin": 0.03, "all methods": {"on_each_member's_sign": {"agree": 3, "disagree": 0}, "on_each_pair's_order": {"agree": 3, "disagree": 0}}, "r²SCAN against r²SCAN+rVV10": {"on_each_member's_sign": {"agree": 3, "disagree": 0}, "on_each_pair's_order": {"agree": 3, "disagree": 0}, "mean_difference": 0.03, "mean_absolute_difference_as_percent_of_the_mean_size": 0.6, "mean_absolute_difference_in_changes_between_members_as_percent_of_their_mean_size": 18.7}, "LDA against r²SCAN+rVV10": {"on_each_member's_sign": {"agree": 3, "disagree": 0}, "on_each_pair's_order": {"agree": 3, "disagree": 0}, "mean_difference": -0.607, "mean_absolute_difference_as_percent_of_the_mean_size": 12.7, "mean_absolute_difference_in_changes_between_members_as_percent_of_their_mean_size": 9.4}, "HSE06 against r²SCAN+rVV10": {"on_each_member's_sign": {"agree": 3, "disagree": 0}, "on_each_pair's_order": {"agree": 3, "disagree": 0}, "mean_difference": 1.16, "mean_absolute_difference_as_percent_of_the_mean_size": 24.3, "mean_absolute_difference_in_changes_between_members_as_percent_of_their_mean_size": 0.0}, "PBEsol against r²SCAN+rVV10": {"on_each_member's_sign": {"agree": 2, "disagree": 0}, "on_each_pair's_order": {"agree": 1, "disagree": 0}, "mean_difference": -0.585, "mean_absolute_difference_as_percent_of_the_mean_size": 12.1, "mean_absolute_difference_in_changes_between_members_as_percent_of_their_mean_size": 9.4}}}, {"quantity": "the barrier to uniform reversal by the tetragonal structure, in meV per formula unit", "methods_and_checks": ["DFT, from structures that the learned potential PET-MAD proposed. Each semilocal functional has its own relaxations, and any other method is a single point on those of r²SCAN+rVV10. A barrier is its top over the starting state, so it leaves out the larger climb from any lower structure on the way. Barriers have no measured values. The nearest checks against measurements follow, for r²SCAN+rVV10. The steepest slope of a uniform reversal's energy against its polarisation, on the route where it's least, against the coercive fields along c of (111) HfO2 films with Ce, Y or Zr: 7.7 times as large on 5 values (mark 50%). This missed our marks. Films switch by nuclei and moving walls."], "members": [{"member": "n = 0 (Hf32O64)", "r²SCAN+rVV10": 85.6, "r²SCAN": 84.6, "PBEsol": 79.8, "LDA": 78.9, "HSE06": 80.2, "RPA@r²SCAN": 83.9}, {"member": "n = 1 (Hf30LaPO64)", "r²SCAN+rVV10": 37.9, "PBEsol": 34.0, "LDA": 35.2, "HSE06": 34.1}, {"member": "n = 2 (Hf28La2P2O64)", "note": "The polar phase isn't kept in PBEsol. Its own record lists a doubt. The cell that is listed as the polar phase is strongly distorted, and lies 25% of the way to the tetragonal phase.", "r²SCAN": 49.3, "LDA": 40.7, "HSE06": 48.8}, {"member": "n = 3 (Hf26La3P3O64)", "note": "No value, as the polar phase relaxed to a structure nearer to the tetragonal phase."}]}, {"quantity": "the barrier to uniform reversal across the cation planes, in meV per formula unit", "methods_and_checks": ["DFT, from structures that the learned potential PET-MAD proposed. Each semilocal functional has its own relaxations, and any other method is a single point on those of r²SCAN+rVV10. A barrier is its top over the starting state, so it leaves out the larger climb from any lower structure on the way. Barriers have no measured values. The nearest checks against measurements follow, for r²SCAN+rVV10. The steepest slope of a uniform reversal's energy against its polarisation, on the route where it's least, against the coercive fields along c of (111) HfO2 films with Ce, Y or Zr: 7.7 times as large on 5 values (mark 50%). This missed our marks. Films switch by nuclei and moving walls."], "members": [{"member": "n = 0 (Hf32O64)", "r²SCAN+rVV10": 167.7, "r²SCAN": 182.0, "PBEsol": 170.5, "LDA": 166.2, "HSE06": 200.1, "RPA@r²SCAN": 180.2}, {"member": "n = 1 (Hf30LaPO64)", "r²SCAN+rVV10": 171.4, "r²SCAN": 181.2, "PBEsol": 166.6, "LDA": 166.4, "HSE06": 194.2}, {"member": "n = 2 (Hf28La2P2O64)", "note": "No value, as the reversed state distorted past our own limits for counting it as that phase, or changed its variant."}, {"member": "n = 3 (Hf26La3P3O64)", "note": "No value, as the polar phase relaxed to a structure nearer to the tetragonal phase."}], "agreement": {"margin": 2.0, "all methods": {"on_each_member's_sign": {"agree": 2, "disagree": 0}, "on_each_pair's_order": {"agree": 0, "disagree": 1}}, "r²SCAN against r²SCAN+rVV10": {"on_each_member's_sign": {"agree": 2, "disagree": 0}, "on_each_pair's_order": {"agree": 0, "disagree": 0, "too_close_to_tell": 1}, "mean_difference": 12.0, "mean_absolute_difference_as_percent_of_the_mean_size": 7.1, "mean_absolute_difference_in_changes_between_members_as_percent_of_their_mean_size": 121.6}, "PBEsol against r²SCAN+rVV10": {"on_each_member's_sign": {"agree": 2, "disagree": 0}, "on_each_pair's_order": {"agree": 0, "disagree": 1}, "mean_difference": -1.0, "mean_absolute_difference_as_percent_of_the_mean_size": 2.2, "mean_absolute_difference_in_changes_between_members_as_percent_of_their_mean_size": 205.4}, "LDA against r²SCAN+rVV10": {"on_each_member's_sign": {"agree": 2, "disagree": 0}, "on_each_pair's_order": {"agree": 0, "disagree": 0, "too_close_to_tell": 1}, "mean_difference": -3.25, "mean_absolute_difference_as_percent_of_the_mean_size": 1.9, "mean_absolute_difference_in_changes_between_members_as_percent_of_their_mean_size": 94.6}, "HSE06 against r²SCAN+rVV10": {"on_each_member's_sign": {"agree": 2, "disagree": 0}, "on_each_pair's_order": {"agree": 0, "disagree": 1}, "mean_difference": 27.6, "mean_absolute_difference_as_percent_of_the_mean_size": 16.3, "mean_absolute_difference_in_changes_between_members_as_percent_of_their_mean_size": 259.5}}}, {"quantity": "the barrier on the lowest free path found, in meV per formula unit", "methods_and_checks": ["DFT, from structures that the learned potential PET-MAD proposed. Each semilocal functional has its own relaxations, and any other method is a single point on those of r²SCAN+rVV10. A barrier is its top over the starting state, so it leaves out the larger climb from any lower structure on the way. On a free path the rows of atoms needn't reverse in step, so its barrier depends on the cell's size. The main method is r²SCAN+rVV10. The other methods have only the saddle that is highest in the main one. Barriers have no measured values. The nearest checks against measurements follow, for r²SCAN+rVV10. The steepest slope of a uniform reversal's energy against its polarisation, on the route where it's least, against the coercive fields along c of (111) HfO2 films with Ce, Y or Zr: 7.7 times as large on 5 values (mark 50%). This missed our marks. Films switch by nuclei and moving walls."], "members": [{"member": "n = 0 (Hf32O64)", "r²SCAN+rVV10": 60.9, "r²SCAN": 65.4, "PBEsol": 60.0, "LDA": 59.7}, {"member": "n = 1 (Hf30LaPO64)", "r²SCAN+rVV10": 28.3, "r²SCAN": 29.1, "LDA": 19.6, "HSE06": 30.4}, {"member": "n = 2 (Hf28La2P2O64)", "note": "The polar phase isn't kept in PBEsol. Not every route had a reversed state to search towards. Its own record lists a doubt. The cell that is listed as the polar phase is strongly distorted, and lies 25% of the way to the tetragonal phase.", "r²SCAN": 24.3, "LDA": 13.4, "HSE06": 26.5}, {"member": "n = 3 (Hf26La3P3O64)", "note": "No value, as the polar phase relaxed to a structure nearer to the tetragonal phase."}]}, {"quantity": "the polarisation that reverses by the tetragonal structure, in μC/cm²", "methods_and_checks": ["DFT, from structures that the learned potential PET-MAD proposed. Each semilocal functional has its own relaxations, and any other method is a single point on those of r²SCAN+rVV10. The nearest checks against measurements follow, for r²SCAN+rVV10. The polarisation by the tetragonal route, against spontaneous ones inferred from Y-doped HfO2 films: 12% off on 3 values (mark 20%). This met our marks. That polarisation, against √3 times the remanent one of (111) HfO2 films with Ce, Y or Zr: 2.1 times as large on 5 values (mark 20%); the changes are 46% off; 2 of 2 go the right way. This missed our marks. A remanent value counts only the part of a film that is polar and switches."], "members": [{"member": "n = 0 (Hf32O64)", "r²SCAN+rVV10": 53.9, "r²SCAN": 52.2, "PBEsol": 54.4, "LDA": 56.9}, {"member": "n = 1 (Hf30LaPO64)", "r²SCAN+rVV10": 46.5, "r²SCAN": 44.4, "PBEsol": 46.8, "LDA": 49.4}, {"member": "n = 2 (Hf28La2P2O64)", "note": "The polar phase isn't kept in PBEsol. Its own record lists a doubt. The cell that is listed as the polar phase is strongly distorted, and lies 25% of the way to the tetragonal phase.", "r²SCAN": 34.0, "LDA": 38.1}, {"member": "n = 3 (Hf26La3P3O64)", "note": "No value, as the polar phase relaxed to a structure nearer to the tetragonal phase."}]}, {"quantity": "the polarisation that reverses across the cation planes, in μC/cm²", "methods_and_checks": ["DFT, from structures that the learned potential PET-MAD proposed. Each semilocal functional has its own relaxations, and any other method is a single point on those of r²SCAN+rVV10. The nearest checks against measurements follow, for r²SCAN+rVV10. The polarisation by the tetragonal route, against spontaneous ones inferred from Y-doped HfO2 films: 12% off on 3 values (mark 20%). This met our marks. That polarisation, against √3 times the remanent one of (111) HfO2 films with Ce, Y or Zr: 2.1 times as large on 5 values (mark 20%); the changes are 46% off; 2 of 2 go the right way. This missed our marks. A remanent value counts only the part of a film that is polar and switches."], "members": [{"member": "n = 0 (Hf32O64)", "r²SCAN+rVV10": 68.2, "r²SCAN": 69.3, "PBEsol": 67.7, "LDA": 67.4}, {"member": "n = 1 (Hf30LaPO64)", "r²SCAN+rVV10": 73.5, "r²SCAN": 75.0, "PBEsol": 73.3, "LDA": 72.8}, {"member": "n = 2 (Hf28La2P2O64)", "note": "No value, as the reversed state distorted past our own limits for counting it as that phase, or changed its variant."}, {"member": "n = 3 (Hf26La3P3O64)", "note": "No value, as the polar phase relaxed to a structure nearer to the tetragonal phase."}], "agreement": {"margin": 0.3, "all methods": {"on_each_member's_sign": {"agree": 2, "disagree": 0}, "on_each_pair's_order": {"agree": 1, "disagree": 0}}, "r²SCAN against r²SCAN+rVV10": {"on_each_member's_sign": {"agree": 2, "disagree": 0}, "on_each_pair's_order": {"agree": 1, "disagree": 0}, "mean_difference": 1.3, "mean_absolute_difference_as_percent_of_the_mean_size": 1.8, "mean_absolute_difference_in_changes_between_members_as_percent_of_their_mean_size": 7.5}, "PBEsol against r²SCAN+rVV10": {"on_each_member's_sign": {"agree": 2, "disagree": 0}, "on_each_pair's_order": {"agree": 1, "disagree": 0}, "mean_difference": -0.35, "mean_absolute_difference_as_percent_of_the_mean_size": 0.5, "mean_absolute_difference_in_changes_between_members_as_percent_of_their_mean_size": 5.7}, "LDA against r²SCAN+rVV10": {"on_each_member's_sign": {"agree": 2, "disagree": 0}, "on_each_pair's_order": {"agree": 1, "disagree": 0}, "mean_difference": -0.75, "mean_absolute_difference_as_percent_of_the_mean_size": 1.1, "mean_absolute_difference_in_changes_between_members_as_percent_of_their_mean_size": 1.9}}}]}